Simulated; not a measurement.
{"property": "XPS core-level shifts at a defect", "host": "anatase TiO₂", "formula": "TiO2", "space_group": "I4_1/amd", "defect": "a vacancy of O next to an interstitial H", "symbol": "v_O–H_i(+1)", "charge": 1, "series": ["Core-level shifts of the host's atoms around an interstitial guest next to a vacancy of O in anatase TiO₂"], "method": "Every value is calculated by DFT, and not measured, in the plane-wave PAW program VASP 6.6.1. The cell has 162 sites, on a lattice from r²SCAN in our DFT code, with one mean-value k-point, a cutoff of 410 eV and the PAW files H, O and Ti_sv. The start is the lowest state of this charge in an earlier search of many sites, shapes and spins, in r²SCAN and HSE06. Its relaxation is in the meta-GGA r²SCAN, as a closed shell. That state's bonds, charges and core levels are used to choose at most three atoms, within 5.5 Å of the defect. On that structure, r²SCAN, the screened hybrid HSE06 and the GGA PBEsol give each one's binding energy as the difference of two total energies (ΔSCF), without and with a whole core hole. Its electron leaves the cell, the valence electrons relax, and the atoms and the other core electrons are held. The hole has no spin, and there is no spin–orbit coupling. Such an energy holds a constant of the PAW file, so only its shift is given, from a reference in the same supercell. Our own code aligns each cell with the perfect one by its far atoms' core levels, and takes out the potential of a charged defect's images, as Kumagai and Oba's point charges (Phys. Rev. B 89, 195205) in the crystal's calculated static permittivity. Bader charges are from critic2, with the smooth valence density summed in the whole density's basins, so they can differ from all-electron ones. The warm-ups start from neutral atoms' density, which in a charged cell draws a harmless warning from VASP's mixer (BRMIX).", "definitions": "A positive shift is to a higher binding energy. It's that between two peaks of one sample, with one Fermi level, in the limit of few defects. A defect that moves the Fermi level also moves all the peaks together, which isn't counted. A charged defect's own potential is counted, with no screening by free carriers or by a nearby defect of the other sign. The initial-state part is from the Kohn–Sham core level in the ground state, and the screening part is the rest, which is negative where the electrons screen the hole better than at the reference. The final state is the one that an SCF with a closed shell reached, and there are no satellites, widths or intensities. Few atoms lie beside a dilute defect, so a shift doesn't show that its peak could be seen. A small v is a vacancy.", "lab_check": "This method missed its lab check, whose mark was a mean miss of 25%. On 36 shifts of a host's atom with one or two known bonds changed, r²SCAN's mean miss was 0.63 eV, or 56% of the measured shifts' mean size (59% in HSE06 and 52% in PBEsol). Of the 34 that were measured at 0.3 eV or more, it gave 33 the right sign and 1 almost no shift, but it gave the smaller shift of Si–H in silicon the wrong sign. All are lines of O, C, Si, Ge or As, so no metal's line was checked, and none was measured at a lone defect in a bulk crystal. They are of the same bond at a surface, at an interface or in a film, where its strain, screening and charge differ. Our shift was too large in 13 of the 14 where our defect was charged (mostly O–H), and too small in 15 of the 22 where it was neutral. On 6 shifts between two forms of a guest, mostly in heavily doped or implanted samples, r²SCAN's mean miss was 2.55 eV (89%), with every sign right. Most of that miss is from two shifts in SiO₂ between forms of opposite charge, which it made about 2.5 times too large.", "known_error": "In our tests in r²SCAN, a cell about twice as large moved 35 shifts at 16 charged defects by a mean 0.02 eV (1.5% of their mean size) and at most 0.08, and 12 shifts at 6 neutral ones by a mean 0.04 eV (6%) and at most 0.15, at a deep defect in silicon. A cutoff of 600 eV with harder PAW files for the light elements moved 20 shifts by a mean 0.01 eV (0.7%). Like atoms' core levels in the perfect cells differ by up to 0.04 eV, and mostly by under 0.01, so a shift of under 0.1 eV means little. Searching 61 defects again, with three times the random moves, found a lower state at 7 of their 183 stable charges (4%).", "notes": ["The H fills the vacancy, so this is simply H on that site.", "H has no core level."], "lines": [{"line": "Ti 2p", "atom": "Ti3", "which": "the Ti whose bonds the defect changes most, or one of several such, which is on or near a site of its own, 2.0 Å from the nearest part of the defect", "neighbours_in_r²SCAN": "5 O at 1.84 to 1.98 Å and 1 H at 2.03 Å", "Bader_charge_in_r²SCAN_e": 2.26, "against": "the line of Ti in the perfect crystal", "shift_eV": {"r²SCAN": -0.15, "HSE06": -0.18, "PBEsol": -0.17}, "agreement_between_methods": "The three methods agree on the sign. They span 0.03 eV, or 18% of their mean size.", "parts_in_r²SCAN_eV": {"initial_state": -0.1, "screening": -0.05}, "alignment_and_images_included_in_r²SCAN_eV": 0.03, "reference_sites_in_r²SCAN": [{"neighbours": "6 O at 1.93 to 1.99 Å", "Bader_charge_e": 2.33}]}, {"line": "O 1s", "atom": "O17", "which": "of the O at and around the defect, the one with the largest initial-state shift, which is on or near a site of its own, 3.8 Å from the nearest part of the defect", "neighbours_in_r²SCAN": "3 Ti at 1.85 to 2.01 Å", "Bader_charge_in_r²SCAN_e": -1.15, "against": "the line of O in the perfect crystal", "shift_eV": {"r²SCAN": 0.31, "HSE06": 0.33, "PBEsol": 0.29}, "agreement_between_methods": "The three methods agree on the sign. They span 0.04 eV, or 13% of their mean size.", "parts_in_r²SCAN_eV": {"initial_state": 0.31, "screening": 0.0}, "alignment_and_images_included_in_r²SCAN_eV": 0.03, "reference_sites_in_r²SCAN": [{"neighbours": "3 Ti at 1.93 to 1.99 Å", "Bader_charge_e": -1.16}]}, {"line": "Ti 2p", "atom": "Ti20", "which": "of the Ti at and around the defect, the one with the largest initial-state shift, which is on or near a site of its own, 4.3 Å from the nearest part of the defect", "neighbours_in_r²SCAN": "6 O at 1.91 to 2.02 Å", "Bader_charge_in_r²SCAN_e": 2.33, "against": "the line of Ti in the perfect crystal", "shift_eV": {"r²SCAN": 0.17, "HSE06": 0.18, "PBEsol": 0.16}, "agreement_between_methods": "The three methods agree on the sign. They span 0.02 eV, or 12% of their mean size.", "parts_in_r²SCAN_eV": {"initial_state": 0.2, "screening": -0.03}, "alignment_and_images_included_in_r²SCAN_eV": 0.02, "reference_sites_in_r²SCAN": [{"neighbours": "6 O at 1.93 to 1.99 Å", "Bader_charge_e": 2.33}]}], "structure_in_r²SCAN": {"shape": "One H lies on a 3-fold site of O, with 3 Ti at 2.03 to 2.09 Å and 2 O at 2.38 to 2.39 Å.", "largest_force_eV_per_Å": 0.04, "triplet_above_the_closed_shell_at_this_structure_and_k_point_eV": 2.88, "nearest_and_most_shifted_atoms": {"columns": "atom, x, y and z (Å from the defect's middle), Bader charge (e), and initial-state shift (eV; O 1s and Ti 2p) from its own site in the perfect crystal, or for one of the defect's own atoms from its reference", "rows": ["H1 -0.004 0.000 -0.013 -0.56 –", "Ti2 0.001 -1.989 -0.413 +2.27 -0.09", "Ti3 -0.001 1.992 -0.411 +2.26 -0.10", "Ti4 0.005 0.000 2.075 +2.28 +0.00", "O5 0.004 -1.830 1.516 -1.17 +0.28", "O6 0.005 1.832 1.519 -1.17 +0.28", "O7 -1.869 1.825 -0.793 -1.17 +0.10", "O8 -1.869 -1.827 -0.795 -1.17 +0.10", "O9 1.875 1.824 -0.792 -1.17 +0.11", "O10 1.876 -1.828 -0.796 -1.17 +0.11", "O11 0.003 1.885 -2.389 -1.17 +0.07", "O12 0.004 -1.888 -2.392 -1.17 +0.07", "O13 -1.892 0.002 2.402 -1.16 +0.09", "O14 1.899 0.000 2.404 -1.16 +0.08", "O15 -1.889 -0.002 -3.206 -1.16 +0.05", "O16 1.892 -0.004 -3.207 -1.16 +0.06", "O17 0.005 -3.790 -0.004 -1.15 +0.31", "O18 0.002 3.791 -0.004 -1.15 +0.30", "O19 0.003 -0.001 3.979 -1.15 +0.23", "Ti20 0.007 3.795 2.009 +2.33 +0.20", "Ti21 0.007 -3.796 2.007 +2.33 +0.19"]}, "primitive_cell_Å": ["-3.7775 0.0000 0.0000", "0.0000 -3.7775 0.0000", "1.8888 1.8888 4.7904"], "supercell_matrix": [[2, -1, 2], [1, -2, -2], [4, 1, 1]], "nearest_image_Å": 12.8}, "run_times": ["r²SCAN relaxation in VASP, with core levels and a triplet's single point (162 atoms): 1,143 s on 16 vCPUs (AMD EPYC).", "r²SCAN relaxation of the perfect cell in VASP, with core levels and Bader charges (162 atoms): 393 s on 16 vCPUs (AMD EPYC).", "r²SCAN single point in VASP, and its Bader charges in critic2, 2 runs (162 atoms): 346 to 424 s each on 16 vCPUs (AMD EPYC).", "r²SCAN single points without a core hole and with each, in VASP, from a semilocal warm-up, 3 runs (162 atoms): 614 to 2,312 s each on 16 vCPUs (AMD EPYC, Intel Xeon).", "HSE06 single point without a core hole, in VASP, from a semilocal warm-up, 2 runs (162 atoms): 1,443 to 2,327 s each on 16 vCPUs (AMD EPYC, Intel Xeon).", "HSE06 single point with a core hole, in VASP, from a semilocal warm-up, 5 runs (162 atoms): 1,610 to 5,512 s each on 16 vCPUs (AMD EPYC, Intel Xeon).", "PBEsol single points without a core hole and with each, in VASP, from a semilocal warm-up, 3 runs (162 atoms): 368 to 1,576 s each on 16 vCPUs (AMD EPYC).", "PBEsol single point without a core hole, in VASP, from a semilocal warm-up (162 atoms): 159 s on 16 vCPUs (AMD EPYC)."]}